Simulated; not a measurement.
{"formula": "Ra2MnUO6", "space_group": "Fm-3m", "property": "magnetic ordering temperature, exchange couplings and magnons", "method": {"name": "r²SCAN+U (U = 1.7 eV on Mn and 1 eV on uranium) fit to collinear orders' energies, with a classical Monte Carlo", "program": "The DFT code and UppASD 6.0.2", "known_error": "On oxides and fluorides with a U it was mostly too low, and came within a quarter of the measured ordering temperature for 7 of 9 in our first test but only 1 of 11 in a second, where it gave 0.1 to 2 times the measured one, and it was far too high for a ferromagnetic iodide."}, "notes": ["The couplings are from the energies of collinear orders, with the relaxed crystal held. 10 runs were made, in cells of up to 40 atoms. The k-meshes have 16 to 36 points.", "The Curie–Weiss temperature is much rougher than an ordering temperature, and can have the wrong sign where couplings compete.", "A coupling's neighbours are the number of such pairs that an atom of its first site has, on average.", "With the same couplings, quantum spins S would have mean-field and Curie–Weiss temperatures (S + 1)/S times as large as these classical ones.", "With a U the couplings and magnons may still be too strong. Classical spins order too low, which can hide that in the temperature.", "The values leave out spin–orbit coupling.", "The remaining notes are on the crystal's structure and ground state.", "Nearly all the compounds of Ra from which the hull is built are copies of like elements' compounds, so a missing competing phase is likelier than usual.", "In our tests on oxides of divalent Mn or Ni, the gap in r²SCAN with a U was mostly too narrow, by up to 1.8 eV.", "With spin–orbit coupling a gap in r²SCAN+U is usually too narrow, so it needn't be nearer the real one than the gap without.", "r²SCAN+U can choose the wrong magnetic order, or give one to a crystal that really has none."], "caution": "Some of these results are doubtful; see the notes after them.", "structure": {"cell": {"a": 8.586}, "sites": [["Ra", "8c", 0.25, 0.25, 0.25], ["Mn", "4a", 0, 0, 0], ["U", "4b", 0.5, 0.5, 0.5], ["O", "24e", 0.2561, 0, 0]], "relaxed_in": "r²SCAN+U (U = 1.7 eV on Mn and 1 eV on uranium)", "starting_structure": "a guess, made by putting other elements into another crystal's structure, with its cell estimated from like compounds, by learned potentials and a fit to DFT's volumes"}, "values": {"curie_temperature_K": 35, "mean_field_temperature_K": 42, "curie_weiss_temperature_K": 42, "model_keeps_the_order": true, "magnon_bandwidth_meV": 7.8, "mean_spins_with_what_they_induce_μB": {"Mn": 5.0}, "chief_couplings": [{"pair": "Mn–Mn", "distance_Å": 6.07, "neighbours": 12, "J_meV": 0.15}, {"pair": "Mn–Mn", "distance_Å": 8.59, "neighbours": 6, "J_meV": 1.48}]}, "ground_state": {"method": "r²SCAN+U", "program": "dft", "energy_above_hull_meV_per_atom": 0, "magnetic_order": "ferromagnetic"}, "notes_on_the_results": {"notes": ["They are fitted to E = −Σ J e·e over pairs of unit vectors, so a positive J favours parallel spins. There are 2 couplings, out to 8.6 Å, which take in those of longer bonds. The fit misses the energies by 0.02 meV per spin, where those energies span 9.8 meV per spin.", "All of one atom's couplings add up to: Mn +10.7 meV.", "In the model this order is stable against every small turn, so no spiral, canting or other order lies lower.", "The order's stiffness depends on distant couplings, which stand in for all longer ones, so the Monte Carlo's figure is rough.", "The magnons are from linear spin-wave theory without anisotropy, and the stiffness D of ħω = Dq² is 48 meV Å². That is an exchange stiffness A of 0.61 pJ/m. But the long waves depend too much on distant couplings for that to be given as a value."]}, "run_times": {"this_property": ["r²SCAN+U single point, 6 runs (spin-polarised): from 52 s (20 atoms, 32 k-points) to 2.6 min (40 atoms, 16 k-points) on 4 vCPUs (Intel Xeon), summing to 9.1 min.", "r²SCAN+U single point, 4 runs (40 atoms, 16 k-points, spin-polarised): 34 to 88 s each on 16 vCPUs (Intel Xeon), summing to 3.7 min.", "UppASD, classical Heisenberg Monte Carlo temperature scan with the model's ground state and spin waves (1 spin and 9 couplings per cell, supercells of some thousands of spins): 19 s on 16 vCPUs (AMD EPYC).", "Together these used 1.7 vCPU-hours."]}}